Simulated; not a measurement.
{"formula": "Rb3NaMn2Br9", "space_group": "P-3m1", "property": "orbital make-up of the electronic states", "method": {"name": "r²SCAN+U+rVV10 (U = 1.7 eV on Mn), with Löwdin's projections of the states", "program": "our DFT code", "known_error": "In our tests on eleven compounds of Cr to Ni, VASP's U, which acts on other orbitals than our DFT code's, gave the d states 1 to 9 points more of the valence edge, in one made the lowest empty state another band's, and moved the d states' centre up by up to 0.4 eV and the anion's p down by up to 0.6 in the five where those were compared, while another choice of orbitals often changes a share by 10 to 60% of itself."}, "notes": ["Our DFT code projects the states on free atoms' orbitals, made orthogonal by Löwdin's method, and our own script averages over energy, so counts and shares are approximate.", "A shell's centre is the mean energy of the middle 80% of its filled states, over all its element's atoms, and its marks are the means around their 10% and 90% points. Its count includes its share of the bonds, so a formally empty shell has one too.", "Energies are from the Fermi level, and states are counted down to −12 eV, or −17 for Rb 4p and Br 4p. A shell may have gaps between its marks, so its centre is a mean and needn't be a level. Weight in a distant band can pull a mark far out, and the centre too.", "The U lowers the filled states of the shell that it acts on and raises the empty ones, so these figures depend on its size.", "Densities of states are of both spins, and are converged to about 5%, except beside narrow peaks and in dips. Those at the Fermi level are averaged over about 0.1 eV, so beside a steep edge they take in its tail.", "The empty d shell of Rb isn't projected on, though those of Ca, Sr and Ba are. So the other atoms' figures take in part of that weight, and can read up to about a fifth higher than they would beside one of those three.", "The rest of the states lies in shells that aren't named, such as most elements' outer s, or in no orbital, as between the atoms. Most metals' empty p shells aren't projected on, so their neighbours' counts and shares take in part of that weight.", "These states are calculated without spin–orbit coupling, which would split Br 4p and Rb 4p.", "The remaining notes are on the crystal's structure and ground state.", "r²SCAN+U+rVV10 can choose the wrong magnetic order, or give one to a crystal that really has none."], "caution": "The crystal's structure or ground state is in some doubt; see the notes after the results.", "values": {"filled_shells": {"Rb 4p": {"electrons_per_atom": 6.0, "centre_eV": -9.84, "lower_mark_eV": -9.9, "upper_mark_eV": -9.8}, "Mn 3d": {"electrons_per_atom": 5.2, "centre_eV": -3.88, "lower_mark_eV": -4.6, "upper_mark_eV": -1.7}, "Br 4p": {"electrons_per_atom": 5.6, "centre_eV": -1.9, "lower_mark_eV": -3.8, "upper_mark_eV": -0.8}}, "states_at_the_fermi_level_per_eV_per_atom": 0.13, "mean_states_per_eV_per_atom_in_ranges_from_the_fermi_level": {"−1.5 to 0 eV": 0.99, "−0.3 to 0 eV": 0.11, "0 to 0.3 eV": 0.22, "0 to 1.5 eV": 0.044}, "shares_at_the_fermi_level_percent": {"Br 4p": 73, "Mn 3d": 24, "the rest": 2}, "states_at_the_fermi_level_per_eV_per_atom_of_its_element": {"Mn 3d": 0.24, "Br 4p": 0.16}}, "structure": {"cell": {"a": 7.528, "c": 9.319}, "sites": [["Rb", "1a", 0, 0, 0], ["Rb", "2d", "1/3", "2/3", 0.341], ["Na", "1b", 0, 0, 0.5], ["Mn", "2d", "1/3", "2/3", 0.8322], ["Br", "3e", 0.5, 0, 0], ["Br", "6i", 0.1709, 0.8291, 0.6806]], "relaxed_in": "r²SCAN+U+rVV10 (U = 1.7 eV on Mn)", "starting_structure": "a calculated one from the Alexandria database"}, "ground_state": {"method": "r²SCAN+U+rVV10", "program": "our DFT code", "energy_above_hull_meV_per_atom": 31, "magnetic_order": "ferromagnetic", "kind_of_order_is_decided_in_this_method": false}, "notes_on_the_results": {"notes": ["Within 1.5 eV of the Fermi level the density of states, per eV and atom and averaged over about 0.1 eV, is highest (1.69) at −1.10 eV. It stays above half of that from −2.38 to −0.53 eV, which reaches beyond those 1.5 eV. Within 1.5 eV of the Fermi level it is lowest (0.000) at the upper end of that range.", "The remaining notes are on the crystal's structure and ground state.", "The magnetic order is undecided, since the lowest states are too close to rank with confidence.", "The Mn ions lie on a symmetry axis and, by a rough count from the net moment, may have their d level partly filled, and no run started from a Jahn–Teller distortion that alternates from ion to ion. So r²SCAN+U+rVV10 could have missed a gap that needs such a distortion, or an order of the orbitals or charges.", "The electrons with a U may settle in several states, and this is the lowest that a search found in this cell.", "The ground state's Fermi level lies about 0.2 eV below a gap of about 3.0 eV, with 1 hole between them for every 15 atoms.", "The crystal comes out as a metal with its U, which suits insulators: a U favours moments, and an order of charges or orbitals that would open a gap can be missed."]}, "run_times": {"this_property": ["Our DFT code, r²SCAN+U+rVV10 single point with density of states (15 atoms, 144 k-points, 700-point k-mesh for the density of states, spin-polarised): 2.1 min on 16 vCPUs (Intel Xeon)."]}}